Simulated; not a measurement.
{"formula": "CsNa3(NO3)4", "space_group": "R32", "property": "spin–orbit splittings at the band edges", "method": {"name": "r²SCAN with spin–orbit coupling", "program": "dft", "known_error": "In our tests on 11 semiconductors with no atom heavier than tellurium, r²SCAN's split-off energies were typically 5% under the measured ones (in Carrier and Wei, arXiv:cond-mat/0403409), while its gaps are usually too narrow, and its spin splittings have had only one test against measurement (Sakano et al., arXiv:1205.3005)."}, "notes": ["The bands, and so the gap, were made self-consistent with spin–orbit coupling, with no atom moved.", "Coordinates of k are in the reciprocal axes of the conventional cell.", "The remaining notes are on the crystal's structure and ground state.", "The gap in r²SCAN is typically 20 to 30% too narrow, by our tests."], "values": {"r²SCAN_gap_without_the_coupling_eV": 3.31, "r²SCAN_gap_with_the_coupling_eV": 3.31, "valence_top_at": "near k = (0, 0, 0.75)", "conduction_bottom_at": "zone-boundary point k = (0, 1, 0.5)", "valence_spin_splitting_meV": 0, "conduction_spin_splitting_meV": 0, "conduction_spin_splitting_coefficient_α_eV_Å": "under 0.05"}, "structure": {"cell": {"a": 10.403, "c": 9.323}, "sites": [["Cs", "3a", 0, 0, 0], ["Na", "9d", 0.5365, 0, 0], ["N", "3b", 0, 0, 0.5], ["N", "9e", 0.4685, 0, 0.5], ["O", "9e", 0.5901, 0, 0.5], ["O", "9e", 0.8795, 0, 0.5], ["O", "18f", 0.0208, 0.2221, 0.7888]], "relaxed_in": "r²SCAN", "starting_structure": "a calculated one from the Alexandria database"}, "ground_state": {"method": "r²SCAN", "program": "dft", "energy_above_hull_meV_per_atom": 35, "magnetic_order": "none"}, "notes_on_the_results": {"notes": ["Without the coupling, neither edge is a threefold level that lies clear of the other bands, so no split-off energy is given.", "Spins at the valence edge: the band's two branches lie within 1 meV of each other. The edge is a valley away from the k-points at which time reversal makes them meet, so it has no linear coefficient.", "Spins at the conduction edge: the band's two branches lie within 1 meV of each other. Near the zone-boundary point k = (0, 1, 0.5) they have no splitting that is linear in k, or one with a coefficient under 0.05 eV Å."]}, "run_times": {"this_property": ["r²SCAN+SOC single point with band energies (20 atoms, 54 k-points, with a search for the band edges over many further k-points): 32 s on 16 vCPUs (Intel Xeon)."]}}